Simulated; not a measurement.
{"formula": "C15H14FNO2", "space_group": "P-1", "property": "electric field gradients and quadrupole couplings", "method": {"name": "r²SCAN+rVV10", "program": "dft", "known_error": "In our tests on 74 crystals, 83 quadrupole couplings of various elements lay typically 10% from the measured ones, and within 25% four times in five, though small ones can be far off."}, "notes": ["The gradients are for atoms at rest. Vzz is the tensor's principal value of largest size. A coupling is the size of eQVzz/h, for the isotope's tabulated quadrupole moment Q (Stone, IAEA, INDC(NDS)-0833, 2021). A site's number counts its element's sites in the structure's order.", "Our tests had no ²H, and no ¹⁴N in a molecule. Where water or a CH₃, NH₃ or NH₄ group turns, a measured coupling is an average, and can be far smaller.", "The remaining notes are on the crystal's structure and ground state.", "In a crystal of molecules, the gap in r²SCAN+rVV10 was typically 35 to 45% narrower than by G₀W₀ in our tests."], "caution": "Some of these results are doubtful; see the notes after them.", "values": {"sites": {"C1": {"Vzz_1e21_V_per_m2": 2.01, "asymmetry": 0.24}, "C2": {"Vzz_1e21_V_per_m2": 2.67, "asymmetry": 0.16}, "C3": {"Vzz_1e21_V_per_m2": -3.57, "asymmetry": 0.09}, "C4": {"Vzz_1e21_V_per_m2": 3.31, "asymmetry": 0.28}, "C5": {"Vzz_1e21_V_per_m2": 2.62, "asymmetry": 0.78}, "C6": {"Vzz_1e21_V_per_m2": 4.47, "asymmetry": 0.76}, "C7": {"Vzz_1e21_V_per_m2": 4.21, "asymmetry": 0.54}, "C8": {"Vzz_1e21_V_per_m2": 1.1, "asymmetry": 0.72}, "C9": {"Vzz_1e21_V_per_m2": 2.9, "asymmetry": 0.07}, "C10": {"Vzz_1e21_V_per_m2": 1.83, "asymmetry": 0.65}, "C11": {"Vzz_1e21_V_per_m2": 2.73, "asymmetry": 0.38}, "C12": {"Vzz_1e21_V_per_m2": 0.78, "asymmetry": 0.96}, "C13": {"Vzz_1e21_V_per_m2": 2.18, "asymmetry": 0.3}, "C14": {"Vzz_1e21_V_per_m2": 2.29, "asymmetry": 0.17}, "C15": {"Vzz_1e21_V_per_m2": 2.75, "asymmetry": 0.28}, "H1": {"Vzz_1e21_V_per_m2": 2.84, "asymmetry": 0.07, "isotope": "2H", "quadrupole_coupling_size_MHz": 0.196, "highest_NQR_line_MHz": 0.151}, "H2": {"Vzz_1e21_V_per_m2": 2.88, "asymmetry": 0.09, "isotope": "2H", "quadrupole_coupling_size_MHz": 0.199, "highest_NQR_line_MHz": 0.154}, "H3": {"Vzz_1e21_V_per_m2": 2.79, "asymmetry": 0.16, "isotope": "2H", "quadrupole_coupling_size_MHz": 0.193, "highest_NQR_line_MHz": 0.153}, "H4": {"Vzz_1e21_V_per_m2": 2.66, "asymmetry": 0.06, "isotope": "2H", "quadrupole_coupling_size_MHz": 0.184, "highest_NQR_line_MHz": 0.141}, "H5": {"Vzz_1e21_V_per_m2": 2.48, "asymmetry": 0.15, "isotope": "2H", "quadrupole_coupling_size_MHz": 0.171, "highest_NQR_line_MHz": 0.135}, "H6": {"Vzz_1e21_V_per_m2": 2.72, "asymmetry": 0.07, "isotope": "2H", "quadrupole_coupling_size_MHz": 0.188, "highest_NQR_line_MHz": 0.144}, "H7": {"Vzz_1e21_V_per_m2": 2.85, "asymmetry": 0.06, "isotope": "2H", "quadrupole_coupling_size_MHz": 0.197, "highest_NQR_line_MHz": 0.151}, "H8": {"Vzz_1e21_V_per_m2": 2.57, "asymmetry": 0.07, "isotope": "2H", "quadrupole_coupling_size_MHz": 0.178, "highest_NQR_line_MHz": 0.136}, "H9": {"Vzz_1e21_V_per_m2": 2.74, "asymmetry": 0.02, "isotope": "2H", "quadrupole_coupling_size_MHz": 0.189, "highest_NQR_line_MHz": 0.143}, "H10": {"Vzz_1e21_V_per_m2": 2.84, "asymmetry": 0.08, "isotope": "2H", "quadrupole_coupling_size_MHz": 0.196, "highest_NQR_line_MHz": 0.151}, "H11": {"Vzz_1e21_V_per_m2": 2.86, "asymmetry": 0.08, "isotope": "2H", "quadrupole_coupling_size_MHz": 0.198, "highest_NQR_line_MHz": 0.152}, "H12": {"Vzz_1e21_V_per_m2": 2.77, "asymmetry": 0.03, "isotope": "2H", "quadrupole_coupling_size_MHz": 0.191, "highest_NQR_line_MHz": 0.145}, "H13": {"Vzz_1e21_V_per_m2": 2.88, "asymmetry": 0.06, "isotope": "2H", "quadrupole_coupling_size_MHz": 0.199, "highest_NQR_line_MHz": 0.152}, "H14": {"Vzz_1e21_V_per_m2": 2.88, "asymmetry": 0.07, "isotope": "2H", "quadrupole_coupling_size_MHz": 0.199, "highest_NQR_line_MHz": 0.153}, "O1": {"Vzz_1e21_V_per_m2": -13.2, "asymmetry": 0.85, "isotope": "17O", "quadrupole_coupling_size_MHz": 8.14, "highest_NQR_line_MHz": 2.21}, "O2": {"Vzz_1e21_V_per_m2": 14.5, "asymmetry": 0.62, "isotope": "17O", "quadrupole_coupling_size_MHz": 8.99, "highest_NQR_line_MHz": 2.53}, "N": {"Vzz_1e21_V_per_m2": 3.05, "asymmetry": 0.42, "Vzz_axis": "at 83° to the line to its nearest atom, an H", "isotope": "14N", "quadrupole_coupling_size_MHz": 1.51, "highest_NQR_line_MHz": 1.29}, "F": {"Vzz_1e21_V_per_m2": 27.3, "asymmetry": 0.17}}}, "structure": {"cell": {"a": 7.16, "b": 9.365, "c": 10.068, "alpha": 66.65, "beta": 74.77, "gamma": 83.58}, "sites": [["C", "2i", 0.0617, 0.2396, 0.4278], ["C", "2i", 0.0931, 0.307, 0.5206], ["C", "2i", 0.2158, 0.1697, 0.3564], ["C", "2i", 0.1997, 0.2917, 0.8096], ["C", "2i", 0.2024, 0.807, 0.9008], ["C", "2i", 0.2138, 0.6436, 0.9404], ["C", "2i", 0.2599, 0.0221, 0.9684], ["C", "2i", 0.2631, 0.8606, 0.9985], ["C", "2i", 0.2754, 0.5413, 0.0619], ["C", "2i", 0.277, 0.3069, 0.5444], ["C", "2i", 0.3236, 0.7541, 0.1254], ["C", "2i", 0.3123, 0.3754, 0.648], ["C", "2i", 0.3307, 0.597, 0.157], ["C", "2i", 0.3986, 0.165, 0.3824], ["C", "2i", 0.4273, 0.2326, 0.4755], ["H", "2i", -0.0278, 0.3608, 0.5755], ["H", "2i", 0.0809, 0.7592, 0.5912], ["H", "2i", 0.0592, 0.1136, 0.2531], ["H", "2i", 0.0478, 0.3272, 0.8198], ["H", "2i", 0.1714, 0.0762, 0.7855], ["H", "2i", 0.2544, 0.3204, 0.8873], ["H", "2i", 0.279, 0.4178, 0.0852], ["H", "2i", 0.2997, 0.0631, 0.0445], ["H", "2i", 0.2694, 0.4982, 0.6153], ["H", "2i", 0.3623, 0.8003, 0.198], ["H", "2i", 0.3762, 0.5143, 0.2541], ["H", "2i", 0.4673, 0.37, 0.6423], ["H", "2i", 0.5167, 0.106, 0.3318], ["H", "2i", 0.4297, 0.7742, 0.5041], ["O", "2i", 0.1432, 0.899, 0.7859], ["O", "2i", 0.1958, 0.1067, 0.2613], ["N", "2i", 0.2093, 0.1248, 0.8513], ["F", "2i", 0.1574, 0.5905, 0.8505]], "relaxed_in": "r²SCAN+rVV10", "starting_structure": "a measured one from the Crystallography Open Database"}, "ground_state": {"method": "r²SCAN+rVV10", "program": "dft", "energy_above_hull_meV_per_atom": 218, "magnetic_order": "none"}, "notes_on_the_results": {"notes": ["By Löwdin's projections, N's p orbital along the axis of Vzz holds 1.19 electrons, and the two across it 1.38 each on average. These counts move charge from anions to cations, so they compare only between sites with like neighbours, and to about 0.03 electron. In our tests an imbalance of under 0.2 electron followed the gradient poorly.", "Where the asymmetry is near 1, Vzz's sign and axis say little.", "The remaining notes are on the crystal's structure and ground state.", "Its volume ends 8% smaller than in the measured structure from which it began. The calculation leaves out thermal and zero-point expansion."]}, "run_times": {"this_property": ["r²SCAN+rVV10 single point with electric field gradients (66 atoms, 80 k-points): 40 s on 16 vCPUs (Intel Xeon).", "r²SCAN+rVV10 single point (66 atoms, 80 k-points): 61 s on 16 vCPUs (Intel Xeon).", "Together these used 27 vCPU-minutes."]}}